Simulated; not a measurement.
{"formula": "Ag2CuSiSe4", "space_group": "I-4", "property": "plasma frequency and Fermi velocity", "method": {"name": "r²SCAN", "program": "The DFT code and BoltzTraP2 26.3.1", "known_error": "In our tests on 28 metals, its plasma frequencies missed the measured ones by 13% in the median and were mostly too high, most of all in the magnets Fe and FeSn, at 1.7 and 2.6 times the measured."}, "notes": ["BoltzTraP2 interpolated the bands from 168 irreducible k-points. The sums over the Fermi surface are at 300 K, without spin–orbit coupling. The plasma frequency is Drude's, unscreened. All electrons are taken to have one mean free path λ, which isn't calculated. Correlations that make electrons heavier are left out."], "values": {"plasma_frequency_eV": 2.17, "rms_fermi_velocity_1e5_m_per_s": 1.98, "resistivity_times_mean_free_path_1e-16_ohm_m2": 23.3, "lowest_plasma_frequency_eV": 2.0, "highest_plasma_frequency_eV": 2.25, "resistivity_times_mean_free_path_along_best_axis_1e-16_ohm_m2": 20.7, "resistivity_times_mean_free_path_along_worst_axis_1e-16_ohm_m2": 30.9}, "structure": {"cell": {"a": 5.869, "c": 10.854}, "sites": [["Ag", "2a", 0, 0, 0], ["Ag", "2c", 0, 0.5, 0.25], ["Cu", "2b", 0, 0, 0.5], ["Si", "2d", 0, 0.5, 0.75], ["Se", "8g", 0.2085, 0.2592, 0.6273]], "relaxed_in": "r²SCAN", "starting_structure": "a calculated one from the Alexandria database"}, "ground_state": {"method": "r²SCAN", "program": "dft", "energy_above_hull_meV_per_atom": 24, "magnetic_order": "none"}, "notes_on_the_results": {"notes": ["The plasma frequency is 2.25 eV in the ab plane and 2.00 along c, with a root mean square of 2.17. On their own k-mesh, these sums have 1.08 states per eV and atom at the Fermi level.", "The resistivity times λ is 20.7 × 10⁻¹⁶ Ω m² in the ab plane and 30.9 along c, with a harmonic mean of 23.3."]}, "run_times": {"this_property": ["r²SCAN single point with band energies (8 atoms, 245 k-points, bands at 67 k-points): 35 s on 4 vCPUs (AMD EPYC).", "r²SCAN single point with band energies, 2 runs (8 atoms, 245 k-points): 14 s (bands at 168 k-points) and 25 s (bands at 320 k-points) on 16 vCPUs (AMD EPYC).", "BoltzTraP2, band interpolation and Boltzmann transport, 2 runs (8 atoms, 3 bands): 2 s (67 irreducible k-points) and 2 s (168 irreducible k-points) on 4 vCPUs (AMD EPYC).", "Together these used 13 vCPU-minutes."]}}